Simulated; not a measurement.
{"formula": "Rb2NaNpSe4", "space_group": "P2/m", "property": "magnetic ground state among collinear orders", "method": {"name": "r²SCAN+rVV10", "program": "dft", "known_error": "On compounds of Ce, Yb and the actinides in our tests, it told rightly whether a magnet has a net moment or is an antiferromagnet in 29 of 41, and gave moments to 30 of 43 that have no magnetic order."}, "notes": ["The moments are spins alone, and a site's is that within a sphere whose radius is about 0.4 of its atom's shortest bond.", "A label such as Se1 counts that element's sites, in the structure's order.", "The values with spin–orbit coupling rest on a further run, with no atom moved and the spins started along c. All the others leave it out. A small change in an actinide's spin doesn't show that the coupling matters little.", "A partly filled 5f shell has several states in r²SCAN, and a calculation can end in one that is up to 0.1 eV per atom above the lowest, with another gap and another ranking of the magnetic orders.", "The moments on neptunium are the spins alone, without the orbital moment, which opposes the spin and is usually as large or larger. The real moments on neptunium, and their order, may be quite different, or they may vanish.", "r²SCAN puts the filled 5f levels of neptunium too high and the empty ones too low, so the real gap may be much wider than r²SCAN's.", "With spin–orbit coupling a gap in r²SCAN+rVV10 is usually too narrow, so it needn't be nearer the real one than the gap without."], "caution": "Some of these results are doubtful; see the notes after them.", "values": {"magnetic_order": "antiferromagnetic", "kind_of_order_is_decided_in_this_method": true, "net_moment_μB_per_formula_unit": 0.0, "site_moments_μB": {"Np": [2.63, -2.63], "Se1": [0.18, -0.18], "Se2": [0.1, -0.1]}, "with_spin_orbit": {"sizes_of_spin_moments_μB": {"Np": 2.42, "Se": 0.12}}, "without_it_on_the_same_k_points": {"sizes_of_spin_moments_μB": {"Np": 2.63, "Se": 0.14}}}, "structure": {"cell": {"a": 7.315, "b": 4.293, "c": 8.172, "beta": 107.29}, "sites": [["Rb", "1a", 0, 0, 0], ["Rb", "1e", 0.5, 0.5, 0], ["Na", "1f", 0, 0.5, 0.5], ["Np", "1g", 0.5, 0, 0.5], ["Se", "2m", 0.2649, 0, 0.694], ["Se", "2n", 0.2852, 0.5, 0.3045]], "relaxed_in": "r²SCAN+rVV10", "starting_structure": "a calculated one from the Alexandria database"}, "ground_state": {"method": "r²SCAN+rVV10", "program": "dft", "energy_above_hull_meV_per_atom": 77}, "notes_on_the_results": {"notes": ["By their coarse meshes of k-points, the list's energies can be several meV off.", "Spins are parallel out to 4.29 Å, and opposed in all of the Np–Np pairs at 7.31 Å and in none at 8.17 Å. The spins form alternating (100) layers, 7.0 Å apart.", "This is the lowest state found from 11 collinear starts. The list's distances and energies, per Np, are from rougher runs with fewer k-points, on the structure relaxed from parallel spins. With the full k-points, and relaxed only where that promised a gain, this state lies 5.9 meV per Np below parallel spins. Relaxing this order promised next to no gain, so its structure is the one to which the parallel start relaxed. The list leaves out further states, from −1.1 up."]}}